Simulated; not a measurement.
{"formula": "Gd5Ru2O12", "space_group": "C2/m", "property": "lattice thermal conductivity", "of": {"temperature_K": 600}, "method": {"name": "the phonons' Boltzmann equation with three-phonon, four-phonon and isotope scattering but none by spins, and wave-like tunnelling between branches, on forces from r²SCAN", "program": "The DFT code, phono3py 4.13 and FourPhonon 1.3, with our own scripts for the force constants", "known_error": "In our test of r²SCAN near 300 K on 44 crystals that are bonded in three dimensions, it lay typically 13% above single crystals' measured values and 50% above polycrystals', and one in ten was off by a factor of 2. None of those was a metal or a magnet, or held hydrogen."}, "notes": ["The crystal is taken as perfectly ordered, and any mixing of its elements on one kind of site, as in a solid solution, would usually lower the conductivity, and greatly if their masses differ widely.", "The conductivity is a mean over directions, for the perfect lattice as it is at 0 K, whether or not that survives to this temperature.", "The force constants were fitted to the forces in 38 randomly displaced supercells, with Born charges found by perturbation theory with PBEsol+U, on the crystal as relaxed in that, with a U of 3.5 eV on Ru.", "The strongest bonds set the cubic forces' share, which says little of a loosely held atom.", "The carriers' medians are weighted by the heat that each mode carries, and that of the free path needn't be the product of the other two. These medians follow whichever modes still carry the heat, so more scattering can raise them.", "Branches are counted from the lowest at each wavevector.", "The phonons' mesh has 378 wavevectors, and a listed mode's share of the heat is that of all its equivalent wavevectors together. The modes nearest Γ also stand for the longer waves that the mesh misses, so their shares, and those of the lowest frequencies, depend on the mesh.", "Tunnelling between branches is in the conductivity, and is left out of the shares of the heat and of the medians.", "The grains' walls are taken to scatter every phonon. The values by axis within one grain have the bulk crystal's tunnelling.", "An element's sites are numbered in the order in which the structure lists them.", "The heat capacity and the diffusivity too are the vibrations' alone.", "Wavevectors q are in the reciprocal axes of the conventional cell.", "The remaining notes are on the crystal's structure and ground state.", "r²SCAN can choose the wrong magnetic order, or give one to a crystal that really has none."], "caution": "The crystal's structure or ground state is in some doubt; see the notes after the results.", "structure": {"cell": {"a": 12.471, "b": 5.846, "c": 7.429, "beta": 107.47}, "sites": [["Gd", "2a", 0, 0, 0], ["Gd", "4i", 0.304, 0, 0.1412], ["Gd", "4i", 0.3097, 0, 0.6697], ["Ru", "4h", 0, 0.2356, 0.5], ["O", "4i", 0.0003, 0, 0.69], ["O", "4i", 0.4996, 0, 0.3228], ["O", "8j", 0.1539, 0.2507, 0.0756], ["O", "8j", 0.162, 0.2564, 0.5811]], "relaxed_in": "r²SCAN", "starting_structure": "a calculated one from the Open Quantum Materials Database"}, "values": {"conductivity_W_per_m_K": 4.7, "conductivity_by_axis_W_per_m_K": {"a": 4.4, "b": 5.8, "c": 3.9}, "isotopically_pure_conductivity_W_per_m_K": 4.8, "conductivity_in_100_nm_grains_W_per_m_K": 3.5, "conductivity_by_axis_within_one_100_nm_grain_W_per_m_K": {"a": 3.2, "b": 4.5, "c": 2.7}, "frequency_below_which_heat_is_carried_in_100_nm_grains_cm-1": {"50%": 74, "90%": 273}, "percent_of_heat_by_the_lowest_three_branches_in_100_nm_grains": 59, "lattice_thermal_diffusivity_mm2_per_s": 1.7, "isochoric_heat_capacity_MJ_per_m3_K": 2.86, "heat_carriers": {"median_free_path_nm": 31, "median_speed_km_per_s": 2.8, "median_lifetime_ps": 8.9, "percent_of_heat_capacity_that_carries_half_the_heat": 0.74}, "frequency_below_which_heat_is_carried_cm-1": {"50%": 58, "90%": 239}, "percent_of_heat_by_frequency_cm-1": {"0 to 50": 37, "50 to 100": 37, "100 to 150": 11, "150 to 200": 3, "200 to 250": 4, "250 to 300": 2, "300 to 350": 2, "over 350": 5}, "percent_of_heat_by_branch": {"1": 21, "2": 27, "3": 22, "4": 2, "5": 2, "6": 2, "7 to 57": 24}, "modes_that_carry_the_most_heat": [{"branch": 3, "at": "q = (0, 1/9, 0)", "equivalent_wavevectors": 2, "frequency_cm-1": 37, "speed_km_per_s": 5.6, "lifetime_ps": 40, "percent_of_heat": 3.8}, {"branch": 3, "at": "q = (0, 0, 1/7)", "equivalent_wavevectors": 2, "frequency_cm-1": 39, "speed_km_per_s": 5.6, "lifetime_ps": 32, "percent_of_heat": 3.3}, {"branch": 2, "at": "q = (0, 1/9, 1/7)", "equivalent_wavevectors": 4, "frequency_cm-1": 29, "speed_km_per_s": 3.1, "lifetime_ps": 57, "percent_of_heat": 3.2}, {"branch": 2, "at": "q = (1/3, 0, 0)", "equivalent_wavevectors": 2, "frequency_cm-1": 27, "speed_km_per_s": 2.8, "lifetime_ps": 77, "percent_of_heat": 2.7}, {"branch": 3, "at": "q = (1/3, 0, −1/7)", "equivalent_wavevectors": 2, "frequency_cm-1": 57, "speed_km_per_s": 5.5, "lifetime_ps": 17, "percent_of_heat": 2.3}, {"branch": 3, "at": "q = (0, 1/9, 1/7)", "equivalent_wavevectors": 4, "frequency_cm-1": 51, "speed_km_per_s": 5.2, "lifetime_ps": 14, "percent_of_heat": 2.3}, {"branch": 2, "at": "q = (0, 0, 1/7)", "equivalent_wavevectors": 2, "frequency_cm-1": 20, "speed_km_per_s": 3.1, "lifetime_ps": 75, "percent_of_heat": 2.3}, {"branch": 1, "at": "q = (1/3, 1/9, 0)", "equivalent_wavevectors": 4, "frequency_cm-1": 32, "speed_km_per_s": 2.7, "lifetime_ps": 36, "percent_of_heat": 1.9}], "heat_capacity_weighted_anharmonic_linewidth_percent_of_frequency": 2.9, "cubic_forces_at_classical_thermal_displacements_percent_of_harmonic": 21, "four_phonon_percent_of_heat_carrying_phonons_scattering": 6, "tunnelling_percent_of_conductivity": 12}, "ground_state": {"method": "r²SCAN", "program": "dft", "energy_above_hull_meV_per_atom": 0, "magnetic_order": "antiferromagnetic"}, "notes_on_the_results": {"notes": ["The forces are those of the antiferromagnetic state that was calculated, at 0 K. Its spins then have less symmetry than the crystal, so the fit averages the force constants over their domains, and misses the harmonic forces by 0.5%. Heat that the spins carry is left out, and so is their scattering of phonons. That scattering would lower the lattice's part, above all where the spins are disordered. In our test at 300 K, MnF₂, MnO and MnTe, and NiO and Fe₂O₃ with a U, came out at 0.7 to 1.4 times their measured conductivities, but Cr₂O₃ at 3.4 times.", "The conductivity would be 6% higher without four-phonon scattering, and unchanged in the relaxation-time approximation.", "Our own correction for the longest sound waves, which phono3py's mesh samples poorly, gives 13% of the conductivity.", "Tunnelling isn't calculated again for the mean values without four-phonon scattering, with one isotope of each element and in grains, but is held at 0.55 W/(m K).", "By the fitted force constants, the lowest optical mode at Γ is 96 cm⁻¹, with 76% of its kinetic energy on Gd (30% on Gd2 and 24% on Gd3) and 18% on Ru; and the lowest mode of the waves that double the cell, at q = (0, 0, 1/2), is 59 cm⁻¹, moving the atoms mostly along b, with 91% of its kinetic energy on Gd (44% on Gd2 and 30% on Gd1).", "A separate calculation of its harmonic spectrum, by frozen waves, found no imaginary mode at its own wavevectors.", "The remaining notes are on the crystal's structure and ground state.", "Without a U, the gap in r²SCAN of a compound with moments on an open d shell can be several times too narrow.", "The ground state leaves out spin–orbit coupling, which is strong on Ru, and can change or remove the moments, and with them the order and any gap."]}, "run_times": {"this_property": ["Drawing of randomly displaced supercells: 4 s on 4 vCPUs (AMD EPYC).", "r²SCAN single point, 42 runs (spin-polarised): from 58 s (114 atoms, 4 k-points) to 6.7 min (190 atoms, 2×2×2 k-mesh) on 16 vCPUs (AMD EPYC), summing to 2.0 h.", "PBEsol+U single point, 2 runs (38 atoms, spin-polarised): 9 s (18 k-points) and 42 s (80 k-points) on 16 vCPUs (AMD EPYC).", "PBEsol+U relaxation (38 atoms, 18 k-points, spin-polarised, 6 steps): 32 s on 16 vCPUs (AMD EPYC).", "PBEsol+U single point with band energies, 2 runs (38 atoms, 80 k-points, spin-polarised): 56 s (bands at 38 k-points) and 91 s (bands at 105 k-points) on 16 vCPUs (AMD EPYC).", "PBEsol+U DFPT permittivity and Born charges with their ground state (38 atoms, 60 k-points, 96-point k-mesh for the field's response in a reduced basis, spin-polarised): 19 min on 32 vCPUs (AMD EPYC).", "phono3py and FourPhonon, phonon Boltzmann transport with three-phonon scattering and randomly sampled four-phonon processes, after a fit of force constants to given forces (19 atoms, 378 three-phonon q-points): 6.8 min on 16 vCPUs (AMD EPYC).", "Together these used 46 vCPU-hours."]}}